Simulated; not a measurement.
{"molecule": "ScH(tBu)2", "what": "How bis(tert-butyl)hydridoscandium ionises, takes up an electron and breaks into ions, in the gas", "formula": "C8H19Sc", "ligands": {"tBu": "tert-butyl"}, "about": "Each species is calculated as one molecule in vacuum, in its lowest form found. Molecules are chosen to fill series, and some have never been made.", "note": "ScH(tBu)2 has 1 further Sc–H contact at a bonding distance (2.30 Å) and 1 further Sc–C contact at a bonding distance (2.42 Å).", "series": ["The ions of MH(tBu)2, in the gas", "The ions of ScHX2, in the gas", "Ions by the loss of H from MH(tBu)2, in the gas", "Ions by the loss of H from ScHX2, in the gas", "Ions by the loss of tBu from MH(tBu)2, in the gas", "Ions by the loss of X from ScHX2, in the gas"], "method": {"program": "PySCF 2.15.1, with density fitting. Our own code converges most of its orbitals, by direct minimisation, moves the atoms, and does some of its sums in a faster order.", "structures": "Relaxed in ωB97X-D3(BJ) and def2-TZVP (def2-SVP on C and H past 12 atoms), with core potentials beyond Kr, and with diffuse s and p functions for an anion. Differences of its forces gave the harmonic vibrations. Hirshfeld's charges and spins rest on spherical, spin-restricted Hartree–Fock atoms in their ground configurations, with fractional fillings.", "search": "A neutral's shapes, conformers and spins were searched with the learned potential OrbMol-v2, and then with DFT. Each ion was relaxed in its likely spins, first in def2-SVP, from the neutral's structure, from forms that the potential proposed and, with up to 8 atoms, from stretched and bent ones. It's the lowest form that any start reached, even if its bonds changed. Other isomers weren't searched for, and may lie lower.", "energies": "Differences of single points on those structures, with all electrons and scalar relativity (X2C), in x2c-TZVPPall with diffuse s, p and d functions (on H, x2c-TZVPall with a diffuse s). Each electronic state is the lowest found in ωB97X-D3(BJ), and the other methods start from it. Open shells are unrestricted, and so is a singlet where that was found to lower it. The main method is ωB97M-V, whose VV10 term is added after convergence, and B2GP-PLYP is a double hybrid. Each species has the spin that is lowest in ωB97M-V, unless all three other functionals put another lower. PBE0, and r²SCAN more so, tend to spread a hole or an extra electron too widely, which makes such ions too stable. An anion counts only if it holds its electron, in ωB97M-V and at its own structure, since the energy of one that doesn't depends on the basis.", "shared_terms": "Every method's value includes the same spin–orbit shift, from two-component X2C with Boettger's screening, in a split-valence basis, with 30% exact and 70% non-collinear Slater exchange, whose spin part is scaled where a transition metal's spin would otherwise change. In tests that scaling itself lowered a state by up to 0.14 eV (2% of an ionisation energy), and which states had it isn't recorded. The shift can also miss much of a degenerate level's lowering, which matters most in small radicals of heavy metals. Adiabatic values and thresholds are for 0 K, with the same unscaled zero-point energies. Vertical ones have none. An affinity is positive where the anion lies below the neutral.", "neutrals_whose_search_was_refined_in_PBE0-D3(BJ)_in_dft": ["ScH(tBu)2", "Sc(tBu)2", "tBu"]}, "checks_against_measurements": ["On 24 measured vertical ionisation energies of transition metals' compounds (d⁰ and d¹⁰ halides and oxides, metallocenes and two carbonyls), ωB97M-V is off by a mean of 0.22 eV (2.3%), which passes the limit of 5% that was set beforehand, as do its trends. It had no case like this one, so this counts as unchecked.", "On 23 measured adiabatic ionisation energies of transition metals' compounds (small oxides, carbonyls, Cp compounds and three monofluorides), ωB97M-V is off by a mean of 0.22 eV (2.9%), which passes the limit of 5% that was set beforehand, as do its trends. It had no case like this one, so this counts as unchecked.", "On 36 measured adiabatic electron affinities of transition metals' compounds (mostly oxides and carbonyls, with only two halides), ωB97M-V is off by a mean of 0.20 eV (9.8%), which passes the limit of 12% that was set beforehand, as do its trends. It had no case like this one, so this counts as unchecked.", "On 14 measured vertical detachment energies (two thirds of them of metal halides' closed-shell anions), ωB97M-V is off by a mean of 0.13 eV (2.7%), but that is too few to judge. It gave no value for 1 more. Its mean signed error is -2.0%, and its largest is 0.22 eV. Its differences between related molecules are 17% off, and 5 of the 5 that are clearly not zero have the right sign. The other methods' mean errors are PBE0-D3(BJ) 11.1% on 14, r²SCAN-D4 15.0% on 14, B2GP-PLYP-D3(BJ) 5.4% on 14, CCSD(T) 1.2% on 14.", "On 16 measured thresholds of dissociative ionisation (of halomethanes, three hydrides and three carbonyls), ωB97M-V is off by a mean of 0.25 eV (2.1%), which passes the limit of 3% that was set beforehand, as do its trends. It had no case like this one, so this counts as unchecked.", "Vertical affinities and the other thresholds have no check of their own."], "check_of_the_search": "120 of these molecules, of up to 25 atoms, were drawn at random and calculated again from other starts, with twice the search. Of 63 main-group ones, 59 kept their ionisation energies and adiabatic affinity within 0.05 eV (about 0.5% of an ionisation energy), and in 1 a value changed by over 0.2 eV or only one search found the ion. Of 57 with a transition metal, 54 kept their ionisation energies and adiabatic affinity within 0.05 eV (about 0.5% of an ionisation energy), and in none a value changed by over 0.2 eV or only one search found the ion.", "check_in_a_second_code": "Psi4 1.11 repeated ωB97M-V's single points for 56 small molecules drawn at random, from its own first guess and with no search for the electronic state. Of 99 adiabatic ionisation energies and affinities, 88 agree within 0.02 eV (about 0.2% of an ionisation energy, or 1% of an affinity), and 9 differ by over 0.1 eV. In 8 of those Psi4's total energies are the higher, as they would be if it stopped in a higher state. The median difference is 0.3 meV. ", "doubts": ["Some of these results are doubtful; see the notes after them."], "ionisation": {"vertical_ionisation_energy": {"eV": {"ωB97M-V": 7.47, "PBE0-D3(BJ)": 7.13, "r²SCAN-D4": 6.94, "B2GP-PLYP-D3(BJ)": 7.41}, "agreement": "They agree on its sign, and span 0.53 eV (7% of ωB97M-V's).", "of_which_eV": {"spin–orbit": 0.0}}, "adiabatic_ionisation_energy": {"eV": {"ωB97M-V": 6.72, "PBE0-D3(BJ)": 6.53, "r²SCAN-D4": 6.45, "B2GP-PLYP-D3(BJ)": 6.68}, "agreement": "They agree on its sign, and span 0.27 eV (4% of ωB97M-V's).", "of_which_eV": {"zero-point": 0.0, "spin–orbit": 0.0}}, "the_ion's_relaxation_from_the_neutral's_structure_in_ωB97M-V_eV": -0.75, "the_orbital_that_is_emptied_in_ωB97M-V": {"percent_on": {"C 2p": 60, "H 1s": 20, "Sc 3d": 12}, "rms_radius_Å": 1.9, "without_that_electron_it_is_a": "doublet"}}, "attachment": {"adiabatic_electron_affinity": {"the_ion_is": "rearranged", "eV": {"ωB97M-V": 0.43, "PBE0-D3(BJ)": 0.53, "r²SCAN-D4": 0.56, "B2GP-PLYP-D3(BJ)": 0.51}, "agreement": "They agree on its sign, and span 0.13 eV (30% of ωB97M-V's).", "of_which_eV": {"zero-point": 0.06, "spin–orbit": 0.0}}, "anion's_vertical_detachment_energy": {"the_ion_is": "rearranged", "eV": {"ωB97M-V": 0.77, "PBE0-D3(BJ)": 0.88, "r²SCAN-D4": 0.93, "B2GP-PLYP-D3(BJ)": 0.85}, "agreement": "They agree on its sign, and span 0.16 eV (21% of ωB97M-V's).", "of_which_eV": {"spin–orbit": 0.0}}, "the_extra_electron's_orbital_in_the_relaxed_anion_in_ωB97M-V": {"percent_on": {"Sc 3d": 47, "Sc 4s": 27, "beyond the free atoms' filled and partly filled shells": 19}, "rms_radius_Å": 2.0, "without_that_electron_it_is_a": "singlet"}, "notes": ["At the neutral's structure, ScH(tBu)2⁻ isn't bound in these calculations, so no vertical affinity is given.", "ScH(tBu)2⁻ has 1 stretched or broken Sc–H bond (3.05 Å).", "A spectrum is unlikely to show the adiabatic value, since that form is so unlike the neutral, and a barrier may lie between them."]}, "breaking": {"a_threshold_is": "The least energy that an electron has to bring, for two parts at rest in their lowest forms. An ion can appear later than that, since no barrier or rate of breaking is calculated, and attachment happens only at the molecule's resonances, which aren't calculated either. A negative threshold means that the step gives out energy. To break a bond into neutrals or an ion pair, an electron usually has to excite the molecule first, which can take several eV more than the energy given. Only the breaks that are listed were calculated, and another, such as one within a ligand or the loss of H2 or HX, may need less.", "breaks": [{"parts": [{"species": "Sc(tBu)2", "name": "bis(tert-butyl)scandium", "spins": {"Sc(tBu)2": "doublet", "Sc(tBu)2⁺": "singlet", "Sc(tBu)2⁻": "singlet"}, "in_ωB97M-V_eV": {"adiabatic ionisation energy": 4.79, "adiabatic electron affinity": 0.77}}, {"species": "H", "name": "hydrogen atom", "spins": {"H": "doublet", "H⁺": "singlet", "H⁻": "singlet"}, "in_ωB97M-V_eV": {"adiabatic ionisation energy": 13.45, "adiabatic electron affinity": 0.76}}], "thresholds": [{"bond dissociation energy at 0 K": "ScH(tBu)2 → Sc(tBu)2 + H", "eV": {"ωB97M-V": 3.32, "PBE0-D3(BJ)": 3.09, "r²SCAN-D4": 3.12, "B2GP-PLYP-D3(BJ)": 3.19}, "agreement": "They agree on its sign, and span 0.23 eV (7% of ωB97M-V's).", "of_which_eV": {"zero-point": -0.15, "spin–orbit": 0.0}}, {"dissociative ionisation": "e⁻ + ScH(tBu)2 → Sc(tBu)2⁺ + H + 2 e⁻", "eV": {"ωB97M-V": 8.11, "PBE0-D3(BJ)": 7.87, "r²SCAN-D4": 7.89, "B2GP-PLYP-D3(BJ)": 8.0}, "agreement": "They agree on its sign, and span 0.24 eV (3% of ωB97M-V's).", "of_which_eV": {"zero-point": -0.14, "spin–orbit": 0.0}, "dissociation_energy_of_ScH(tBu)2⁺_into_these_in_ωB97M-V_eV": 1.39}, {"dissociative ionisation": "e⁻ + ScH(tBu)2 → Sc(tBu)2 + H⁺ + 2 e⁻", "eV": {"ωB97M-V": 16.77, "PBE0-D3(BJ)": 16.73, "r²SCAN-D4": 16.72, "B2GP-PLYP-D3(BJ)": 16.77}, "agreement": "They agree on its sign, and span 0.05 eV (0% of ωB97M-V's).", "of_which_eV": {"zero-point": -0.15, "spin–orbit": 0.0}, "dissociation_energy_of_ScH(tBu)2⁺_into_these_in_ωB97M-V_eV": 10.04}, {"dissociative attachment": "e⁻ + ScH(tBu)2 → Sc(tBu)2⁻ + H", "eV": {"ωB97M-V": 2.55, "PBE0-D3(BJ)": 2.44, "r²SCAN-D4": 2.48, "B2GP-PLYP-D3(BJ)": 2.44}, "agreement": "They agree on its sign, and span 0.11 eV (4% of ωB97M-V's).", "of_which_eV": {"zero-point": -0.18, "spin–orbit": 0.0}, "dissociation_energy_of_ScH(tBu)2⁻_into_these_in_ωB97M-V_eV": 2.98}, {"dissociative attachment": "e⁻ + ScH(tBu)2 → Sc(tBu)2 + H⁻", "eV": {"ωB97M-V": 2.55, "PBE0-D3(BJ)": 2.51, "r²SCAN-D4": 2.44, "B2GP-PLYP-D3(BJ)": 2.69}, "agreement": "They agree on its sign, and span 0.25 eV (10% of ωB97M-V's).", "of_which_eV": {"zero-point": -0.15, "spin–orbit": 0.0}, "dissociation_energy_of_ScH(tBu)2⁻_into_these_in_ωB97M-V_eV": 2.99}, {"ion pair": "e⁻ + ScH(tBu)2 → Sc(tBu)2⁺ + H⁻ + e⁻", "eV": {"ωB97M-V": 7.35, "PBE0-D3(BJ)": 7.29, "r²SCAN-D4": 7.22, "B2GP-PLYP-D3(BJ)": 7.49}, "agreement": "They agree on its sign, and span 0.27 eV (4% of ωB97M-V's).", "of_which_eV": {"zero-point": -0.14, "spin–orbit": 0.0}}]}, {"parts": [{"species": "ScH(tBu)", "name": "(tert-butyl)hydridoscandium", "spins": {"ScH(tBu)": "doublet", "ScH(tBu)⁺": "singlet", "ScH(tBu)⁻": "singlet"}, "in_ωB97M-V_eV": {"adiabatic ionisation energy": 5.56, "adiabatic electron affinity": 0.63}}, {"species": "tBu", "name": "tert-butyl radical", "spins": {"tBu": "doublet", "tBu⁺": "singlet", "tBu⁻": "singlet"}, "in_ωB97M-V_eV": {"adiabatic ionisation energy": 6.61, "adiabatic electron affinity": -0.14}}], "thresholds": [{"bond dissociation energy at 0 K": "ScH(tBu)2 → ScH(tBu) + tBu", "eV": {"ωB97M-V": 2.6, "PBE0-D3(BJ)": 2.48, "r²SCAN-D4": 2.43, "B2GP-PLYP-D3(BJ)": 2.66}, "agreement": "They agree on its sign, and span 0.23 eV (9% of ωB97M-V's).", "of_which_eV": {"zero-point": -0.1, "spin–orbit": 0.0}}, {"dissociative ionisation": "e⁻ + ScH(tBu)2 → ScH(tBu)⁺ + tBu + 2 e⁻", "eV": {"ωB97M-V": 8.16, "PBE0-D3(BJ)": 8.05, "r²SCAN-D4": 7.98, "B2GP-PLYP-D3(BJ)": 8.23}, "agreement": "They agree on its sign, and span 0.25 eV (3% of ωB97M-V's).", "of_which_eV": {"zero-point": -0.07, "spin–orbit": 0.0}, "dissociation_energy_of_ScH(tBu)2⁺_into_these_in_ωB97M-V_eV": 1.43}, {"dissociative ionisation": "e⁻ + ScH(tBu)2 → ScH(tBu) + tBu⁺ + 2 e⁻", "eV": {"ωB97M-V": 9.21, "PBE0-D3(BJ)": 9.22, "r²SCAN-D4": 9.21, "B2GP-PLYP-D3(BJ)": 9.37}, "agreement": "They agree on its sign, and span 0.16 eV (2% of ωB97M-V's).", "of_which_eV": {"zero-point": -0.09, "spin–orbit": 0.0}, "dissociation_energy_of_ScH(tBu)2⁺_into_these_in_ωB97M-V_eV": 2.49}, {"dissociative attachment": "e⁻ + ScH(tBu)2 → ScH(tBu)⁻ + tBu", "eV": {"ωB97M-V": 1.97, "PBE0-D3(BJ)": 1.84, "r²SCAN-D4": 1.75, "B2GP-PLYP-D3(BJ)": 2.1}, "agreement": "They agree on its sign, and span 0.35 eV (18% of ωB97M-V's).", "of_which_eV": {"zero-point": -0.13, "spin–orbit": 0.0}, "dissociation_energy_of_ScH(tBu)2⁻_into_these_in_ωB97M-V_eV": 2.4}, {"dissociative attachment": "e⁻ + ScH(tBu)2 → ScH(tBu) + tBu⁻", "eV": {"ωB97M-V": 2.74, "PBE0-D3(BJ)": 2.72, "r²SCAN-D4": 2.66, "B2GP-PLYP-D3(BJ)": 2.8}, "agreement": "They agree on its sign, and span 0.14 eV (5% of ωB97M-V's).", "of_which_eV": {"zero-point": -0.16, "spin–orbit": 0.0}, "dissociation_energy_of_ScH(tBu)2⁻_into_these_in_ωB97M-V_eV": 3.17}, {"ion pair": "e⁻ + ScH(tBu)2 → ScH(tBu)⁺ + tBu⁻ + e⁻", "eV": {"ωB97M-V": 8.3, "PBE0-D3(BJ)": 8.29, "r²SCAN-D4": 8.21, "B2GP-PLYP-D3(BJ)": 8.37}, "agreement": "They agree on its sign, and span 0.16 eV (2% of ωB97M-V's).", "of_which_eV": {"zero-point": -0.14, "spin–orbit": 0.0}}]}], "notes": ["In ωB97M-V the lowest dissociative ionisation here is e⁻ + ScH(tBu)2 → Sc(tBu)2⁺ + H + 2 e⁻, at 8.11 eV. It's the lowest in the other methods too.", "In ωB97M-V the lowest dissociative attachment here is e⁻ + ScH(tBu)2 → ScH(tBu)⁻ + tBu, at 1.97 eV. It's the lowest in the other methods too."]}, "structures": [{"species": "ScH(tBu)2", "spin": "singlet", "in_ωB97X-D3(BJ)": {"parts": [{"part": "Sc", "count": 1, "Hirshfeld_charge_e": 0.46}, {"part": "H", "count": 1, "distances_Å": {"Sc–H": 1.871}, "Hirshfeld_charge_e": -0.27}, {"part": "tBu", "count": 1, "distances_Å": {"Sc–C": 2.133}, "Hirshfeld_charge_e": -0.09}, {"part": "tBu", "count": 1, "distances_Å": {"Sc–C": 2.156}, "Hirshfeld_charge_e": -0.11}], "angles_degrees": {"C–Sc–C": [119], "C–Sc–H": [119, 122]}, "zero_point_energy_eV": 6.65, "atoms_Å": "Sc 0.000 0.000 0.000; H 1.554 0.901 -0.524; C -2.823 0.484 1.749; C -1.490 0.949 1.195; C -1.596 2.043 0.136; C -0.458 1.324 2.255; H -2.693 -0.367 2.440; H -3.496 0.146 0.943; H -3.358 1.277 2.310; H -0.657 2.156 -0.473; H -1.739 3.063 0.544; H -2.419 1.845 -0.571; H -0.592 2.339 2.678; H 0.590 1.352 1.853; H -0.461 0.609 3.094; C 0.581 -2.607 -1.699; C -0.264 -2.067 -0.550; C -1.656 -2.684 -0.491; C 0.468 -2.240 0.792; H 0.779 -3.695 -1.605; H 0.075 -2.454 -2.667; H 1.564 -2.105 -1.764; H -2.207 -2.512 -1.431; H -1.627 -3.783 -0.332; H -2.265 -2.256 0.325; H 0.681 -3.286 1.072; H -0.119 -1.820 1.641; H 1.465 -1.736 0.793"}}, {"species": "ScH(tBu)2⁺", "spin": "doublet", "⟨S²⟩_in_ωB97M-V": 0.75, "starts_relaxed": {"by the learned potential": 26, "by DFT": 3}, "in_ωB97X-D3(BJ)": {"parts": [{"part": "Sc", "count": 1, "Hirshfeld_charge_e": 0.52, "Hirshfeld_spin": 0.12}, {"part": "H", "count": 1, "distances_Å": {"Sc–H": 1.803}, "Hirshfeld_charge_e": -0.22, "Hirshfeld_spin": 0.0}, {"part": "tBu", "count": 1, "distances_Å": {"Sc–C": 2.062}, "Hirshfeld_charge_e": 0.14, "Hirshfeld_spin": 0.01}, {"part": "tBu", "count": 1, "distances_Å": {"Sc–C": 2.378}, "Hirshfeld_charge_e": 0.56, "Hirshfeld_spin": 0.87}], "angles_degrees": {"C–Sc–C": [114], "C–Sc–H": [122, 124]}, "zero_point_energy_eV": 6.651, "atoms_Å": "Sc 0.000 0.000 0.000; H 1.607 0.779 -0.250; C -2.952 0.516 1.286; C -1.558 0.989 0.920; C -1.460 2.024 -0.191; C -0.607 1.286 2.068; H -2.916 -0.317 2.007; H -3.505 0.167 0.397; H -3.557 1.316 1.749; H -0.455 2.023 -0.713; H -1.516 3.071 0.151; H -2.228 1.871 -0.966; H -0.611 2.334 2.412; H 0.483 1.156 1.786; H -0.794 0.634 2.935; C 0.141 -2.037 -1.785; C -0.427 -2.302 -0.416; C -1.786 -2.898 -0.269; C 0.534 -2.373 0.747; H 0.658 -2.941 -2.164; H -0.638 -1.781 -2.520; H 0.944 -1.264 -1.807; H -2.487 -2.515 -1.026; H -1.732 -3.997 -0.409; H -2.206 -2.725 0.734; H 0.937 -3.397 0.857; H 0.048 -2.139 1.713; H 1.446 -1.747 0.617"}}, {"species": "ScH(tBu)2⁻", "spin": "doublet", "⟨S²⟩_in_ωB97M-V": 0.75, "starts_relaxed": {"by the learned potential": 26, "by DFT": 3}, "in_ωB97X-D3(BJ)": {"parts": [{"part": "Sc", "count": 1, "Hirshfeld_charge_e": 0.11, "Hirshfeld_spin": 0.86}, {"part": "H", "count": 1, "distances_Å": {"Sc–H": 1.919}, "Hirshfeld_charge_e": -0.28, "Hirshfeld_spin": 0.01}, {"part": "tBu", "count": 2, "distances_Å": {"Sc–C": 2.254}, "Hirshfeld_charge_e": -0.41, "Hirshfeld_spin": 0.06}], "angles_degrees": {"C–Sc–C": [110], "C–Sc–H": [110, 111]}, "zero_point_energy_eV": 6.591, "atoms_Å": "Sc 0.000 0.000 0.000; H 1.749 0.770 -0.174; C -2.700 0.775 1.615; C -1.208 1.095 1.555; C -1.003 2.570 1.199; C -0.556 0.808 2.908; H -2.885 -0.286 1.862; H -3.201 0.974 0.650; H -3.229 1.384 2.387; H 0.069 2.832 1.118; H -1.443 3.252 1.964; H -1.472 2.828 0.231; H -0.957 1.466 3.715; H 0.539 0.969 2.886; H -0.725 -0.234 3.233; C 0.634 -2.901 -0.719; C 0.179 -2.180 0.553; C -1.106 -2.814 1.082; C 1.285 -2.281 1.607; H 0.874 -3.975 -0.526; H -0.139 -2.879 -1.507; H 1.547 -2.447 -1.149; H -1.935 -2.734 0.355; H -0.977 -3.900 1.307; H -1.447 -2.333 2.016; H 1.541 -3.341 1.843; H 0.995 -1.803 2.560; H 2.219 -1.793 1.273"}}], "notes_on_the_results": {"doubts": ["In ωB97M-V, ScH(tBu)⁻ is a mixture of spins (⟨S²⟩ is 0.23, against 0.00 for a pure singlet), and no energy is corrected for that."]}, "run_times": ["ωB97X-D3(BJ) relaxations of a neutral species, with its vibrations, and its single points in four functionals and with spin–orbit coupling, and its ions at that structure, its Hartree–Fock orbitals and its dipole in small fields, in PySCF (28 atoms): 1,019 s on 16 vCPUs (Intel Xeon).", "search over the ions' shapes, conformers and spins, with the learned potential OrbMol-v2, 4 runs (13 to 28 atoms): 66 to 176 s each on 4 vCPUs (AMD EPYC).", "ωB97X-D3(BJ) relaxations of a cation, with its vibrations, and its single points in four functionals and with spin–orbit coupling, in PySCF (28 atoms): 1,455 s on 16 vCPUs (AMD EPYC).", "ωB97X-D3(BJ) relaxations of an anion, with its vibrations, and its single points in four functionals and with spin–orbit coupling, in PySCF (28 atoms): 1,599 s on 16 vCPUs (AMD EPYC).", "ωB97X-D3(BJ) relaxations of a neutral species, with its vibrations, and its single points in four functionals and with spin–orbit coupling, and its ions at that structure, its Hartree–Fock orbitals and its dipole in small fields, in PySCF (27 atoms): 3,382 s on 8 vCPUs (AMD EPYC).", "ωB97X-D3(BJ) relaxations of a cation, with its vibrations, and its single points in four functionals and with spin–orbit coupling, in PySCF (27 atoms): 1,332 s on 8 vCPUs (AMD EPYC).", "ωB97X-D3(BJ) relaxations of an anion, with its vibrations, and its single points in four functionals and with spin–orbit coupling, in PySCF (27 atoms): 4,119 s on 8 vCPUs (AMD EPYC).", "ωB97X-D3(BJ) relaxations of a neutral species, with its vibrations, and its single points in four functionals and with spin–orbit coupling, and its ions at that structure, its Hartree–Fock orbitals and its dipole in small fields, in PySCF, 3 runs (1 to 15 atoms): 6 to 1,527 s each on 4 vCPUs (AMD EPYC).", "ωB97X-D3(BJ) relaxations of a cation, with its vibrations, and its single points in four functionals and with spin–orbit coupling, in PySCF, 3 runs (1 to 15 atoms): 4 to 540 s each on 4 vCPUs (AMD EPYC).", "ωB97X-D3(BJ) relaxations of an anion, with its vibrations, and its single points in four functionals and with spin–orbit coupling, in PySCF, 3 runs (1 to 15 atoms): 4 to 1,404 s each on 4 vCPUs (AMD EPYC).", "search over shapes, conformers and spins, with the learned potential OrbMol-v2 (15 atoms): 35 s on 4 vCPUs (AMD EPYC)."]}